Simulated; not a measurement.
{"formula": "CuFeCl5", "space_group": "P-1", "property": "relaxed structure and formation energy", "method": {"name": "r²SCAN+U+rVV10 (U = 2.5 eV on Fe)", "program": "dft", "known_error": "On oxides and halides with a U in our tests, it missed measured formation enthalpies by 0.03 eV per atom and volumes by 2% on average. Its competing phases and elements may have used any of our builds. Put on one zero, their energies agreed within 0.13 meV per atom in nine of ten, but about one magnetic run in fifty ended in another state."}, "notes": ["A learned potential took the relaxation's first steps, and DFT finished it. No distortion of lower symmetry was looked for, except any that an order of spins or orbitals brings, so the crystal may be unstable against one.", "The hull is built from a list of measured and predicted phases of these elements, in the same method. Most of those were relaxed by a learned potential and then loosely by DFT, which in a few left the potential's cell as it was.", "The energies of the metals with a U, and of O₂, F₂ and Cl₂, each have a shift that is fitted to measured formation enthalpies.", "A label such as Cu1 counts that element's sites, in the structure's order.", "The formation energy is relative to fcc Cu, Fe's fitted energy and Cl₂'s fitted energy.", "Our list of phases has no other structure of this formula, so none was compared.", "r²SCAN binds monovalent Cu in halides too weakly against divalent Cu and the metal, by 0.3 to 0.5 eV for each Cu atom in our tests against measurement. So it makes the real CuCl, CuBr and CuI unstable, and halides with less Cu too stable.", "Its gap is called direct or indirect in the zone of the magnetic cell, which is twice as large as the crystal's primitive cell and folds its bands.", "r²SCAN+U+rVV10 can choose the wrong magnetic order, or give one to a crystal that really has none."], "caution": "Some of these results are doubtful; see the notes after them.", "structure": {"cell": {"a": 6.633, "b": 6.774, "c": 8.657, "alpha": 108.95, "beta": 108.65, "gamma": 97.03}, "sites": [["Cu", "1a", 0, 0, 0], ["Cu", "1b", 0, 0, 0.5], ["Fe", "2i", 0.3992, 0.6035, 0.2469], ["Cl", "2i", 0.0097, 0.1228, 0.2849], ["Cl", "2i", 0.2294, 0.7207, 0.0469], ["Cl", "2i", 0.2382, 0.3174, 0.7004], ["Cl", "2i", 0.3303, 0.7316, 0.4835], ["Cl", "2i", 0.3353, 0.2451, 0.1038]], "relaxed_in": "r²SCAN+U+rVV10 (U = 2.5 eV on Fe)", "before_relaxation": {"source": "a calculated one from the Alexandria database", "space_group": "C2/c", "cell": {"a": 9.026, "b": 11.031, "c": 8.622, "beta": 118.24}, "sites": [["Cu", "4a", 0, 0, 0], ["Fe", "4e", 0, 0.3777, 0.25], ["Cl", "4e", 0, 0.9289, 0.25], ["Cl", "8f", 0.0062, 0.2665, 0.4604], ["Cl", "8f", 0.2083, 0.4854, 0.8518]]}}, "values": {"formation_energy_eV_per_atom": -0.82, "energy_above_hull_meV_per_atom": 95, "band_gap_eV": 0.84, "gap_is_direct": false, "least_direct_gap_eV": 0.91, "density_g_per_cm3": 2.92, "volume_Å3_per_atom": 24.09, "magnetic_order": "antiferromagnetic", "kind_of_order_is_decided_in_this_method": true, "net_moment_μB_per_formula_unit": 0.0, "dimensions_of_bonding": 3, "is_polar": false, "nearest_neighbours_Å": {"Fe–Cl": 2.17, "Cu–Cl": 2.26}, "neighbours": {"Cu1": "6 Cl (2 at 2.31, 2 at 2.32 and 2 at 2.62 Å) [CuCl₆ octahedron, uneven bonds, angles 86 to 94°]", "Cu2": "6 Cl (2 at 2.26, 2 at 2.29 and 2 at 3.02 Å)", "Fe": "4 Cl at 2.17 to 2.26 Å [FeCl₄ tetrahedron, angles 96 to 121°]", "Cl1": "2 Cu at 2.29 and 2.31 Å (141° apart)", "Cl2": "1 Fe at 2.18 Å and 1 Cu at 2.62 Å (Fe–Cl–Cu 142°)", "Cl3 and Cl5": "1 Fe at 2.25 to 2.26 Å and 1 Cu at 2.26 to 2.32 Å (Fe–Cl–Cu 123 to 125°)", "Cl4": "1 Fe at 2.17 Å and 1 Cu at 3.02 Å (Fe–Cl–Cu 121°)"}, "shortest_distances_of_other_pairs_Å": {"Cu–Fe": 3.98}, "lowest_mixture_of_other_formulas": [{"formula": "FeCl3", "space_group": "R-3", "share_of_atoms": 0.571, "formation_energy_eV_per_atom": -1.054, "structure_is_from": "the Materials Project"}, {"formula": "CuCl2", "space_group": "C2/m", "share_of_atoms": 0.429, "formation_energy_eV_per_atom": -0.73, "structure_is_from": "the Materials Project"}], "energy_above_that_mixture_meV_per_atom": 95}, "notes_on_the_results": {"notes": ["The crystal's relaxation began in space group C2/c with 14 atoms in the primitive cell, and didn't keep that symmetry.", "Through its 6 Cl, each Cu shares corners with 2 Cu (Cu–Cl–Cu 141°) and 4 Fe. Through its 4 Cl, Fe shares corners with 4 Cu.", "Occupations of the d shells' natural orbitals, out of 1 for each spin, with U = 2.5 eV on Fe: Fe, majority 1.00 × 2, 0.99 × 3 and minority 0.27, 0.24, 0.23, 0.14, 0.12.", "The crystal has moments on Cu, which has no U, and in our tests on such compounds the gap in r²SCAN+U+rVV10 was typically a third of HSE06's."]}, "run_times": {"relaxation_and_ground_state": ["The learned potential PET-OMat, first guess at the structure, which DFT may not use (14 atoms): 8 s on 4 vCPUs (Intel Xeon).", "r²SCAN+U+rVV10 single point, 2 runs (14 atoms, spin-polarised): 34 s (30 k-points) and 38 s (32 k-points) on 4 vCPUs (Intel Xeon).", "r²SCAN+U+rVV10 single point, 51 runs (spin-polarised): from 10 s (14 atoms, 63 k-points, light settings) to 2.6 min (28 atoms, 36 k-points, light settings) on 16 vCPUs (Intel Xeon), summing to 36 min.", "r²SCAN+U+rVV10 search for the lowest filling of the orbitals (14 atoms, 9 k-points, spin-polarised, light settings): 3.6 min on 4 vCPUs (Intel Xeon).", "r²SCAN+U+rVV10 single point, 2 runs (14 atoms): 98 s (63 k-points, light settings) and 2.1 min (30 k-points, spin-polarised) on 4 vCPUs (Intel Xeon).", "r²SCAN+U+rVV10 single point, 11 runs (spin-polarised, light settings): from 30 s (14 atoms, 84 k-points) to 5.2 min (14 atoms, 100 k-points) on 16 vCPUs (Intel Xeon), summing to 24 min.", "r²SCAN+U+rVV10 relaxation (14 atoms, 128 k-points, spin-polarised, 15 steps): 13 min on 16 vCPUs (Intel Xeon).", "r²SCAN+U+rVV10 relaxation, 4 runs (spin-polarised): from 52 s (28 atoms, 30 k-points, 8 steps) to 2.8 min (28 atoms, 30 k-points, 10 steps) on 16 vCPUs (Intel Xeon), summing to 6.8 min.", "r²SCAN+U+rVV10 single point with band energies, 3 runs (28 atoms, 72 k-points, spin-polarised): from 92 s (bands at 30 k-points) to 3.7 min (bands at 128 k-points) on 16 vCPUs (Intel Xeon), summing to 6.9 min.", "Together these used 24 vCPU-hours."]}}